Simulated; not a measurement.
{"formula": "Li2HfO3", "space_group": "C2/c", "property": "relaxed structure and formation energy", "method": {"name": "r²SCAN", "program": "dft", "known_error": "On oxides and halides in our tests, it missed measured formation enthalpies by 0.07 eV per atom and volumes by 1% on average. Its competing phases and elements may have used one too. Put on one zero, their energies agreed within 0.13 meV per atom in nine of ten, but about one magnetic run in fifty ended in another state."}, "notes": ["The values with spin–orbit coupling rest on a further run, with no atom moved. All the others leave it out.", "The hull is built from a list of measured and predicted phases of these elements, in the same method. Most of those were relaxed by a learned potential and then loosely by DFT, which in a few left the potential's cell as it was.", "In our tests the cohesive energies of 22 transition metals missed by 0.4 eV per atom on average, and a compound carries its elements' errors in proportion.", "A label such as Li1 counts that element's sites, in the structure's order.", "The formation energy is relative to bcc Li, hcp Hf and O₂ molecules.", "The relaxed crystal is itself among the listed phases, one from the Materials Project.", "The gap in r²SCAN is typically 20 to 30% too narrow, by our tests."], "caution": "Some of these results are doubtful; see the notes after them.", "structure": {"cell": {"a": 5.363, "b": 8.967, "c": 5.359, "beta": 112.29}, "sites": [["Li", "4e", 0, 0.2407, 0.25], ["Li", "4e", 0, 0.9249, 0.25], ["Hf", "4e", 0, 0.5913, 0.25], ["O", "4c", 0.25, 0.25, 0], ["O", "8f", 0.2298, 0.4243, 0.5135]], "relaxed_in": "r²SCAN", "before_relaxation": {"source": "a calculated one from the Materials Cloud three-dimensional crystals database, as copied in the data set Massive Atomic Diversity", "space_group": "C2/c", "cell": {"a": 5.328, "b": 8.936, "c": 5.326, "beta": 112.07}, "sites": [["Li", "4e", 0, 0.2419, 0.25], ["Li", "4e", 0, 0.9244, 0.25], ["Hf", "4e", 0, 0.5912, 0.25], ["O", "4c", 0.25, 0.25, 0], ["O", "8f", 0.2298, 0.4243, 0.5122]]}}, "values": {"formation_energy_eV_per_atom": -3.007, "energy_above_hull_meV_per_atom": 0, "cohesive_energy_eV_per_atom": 6.01, "band_gap_eV": 4.93, "gap_is_direct": false, "least_direct_gap_eV": 5.03, "density_g_per_cm3": 6.7, "volume_Å3_per_atom": 9.93, "magnetic_order": "none", "formation_energy_with_spin_orbit_eV_per_atom": -3.005, "band_gap_with_spin_orbit_eV": 4.91, "least_direct_gap_with_spin_orbit_eV": 5.03, "dimensions_of_bonding": 3, "is_polar": false, "nearest_neighbours_Å": {"Li–O": 2.03, "Hf–O": 2.06}, "neighbours": {"Li1": "6 O (2 at 2.12, 2 at 2.21 and 2 at 2.23 Å) [LiO₆ octahedron, angles 84 to 96°]", "Li2": "6 O (2 at 2.03, 2 at 2.17 and 2 at 2.38 Å) [LiO₆ octahedron, uneven bonds, angles 85 to 97°]", "Hf": "6 O (2 at 2.06, 2 at 2.08 and 2 at 2.11 Å) [HfO₆ octahedron, angles 83 to 93°]", "O1": "2 Hf at 2.06 Å and 4 Li (2 at 2.17 and 2 at 2.23 Å)", "O2": "4 Li at 2.03 to 2.38 Å and 2 Hf at 2.08 and 2.11 Å"}, "shortest_distances_of_other_pairs_Å": {"Li–Li": 2.83, "Li–Hf": 2.99, "Hf–Hf": 3.14}, "lowest_mixture_of_other_formulas": [{"formula": "Li6Hf2O7", "space_group": "C2/c", "share_of_atoms": 0.833, "formation_energy_eV_per_atom": -2.82, "structure_is_from": "the Materials Project"}, {"formula": "HfO2", "space_group": "P2_1/c", "share_of_atoms": 0.167, "formation_energy_eV_per_atom": -3.802, "structure_is_from": "the Materials Project"}], "energy_above_that_mixture_meV_per_atom": -23}, "measured": ["Measured on Li2HfO3 (Cc): density 6.54 g/cm³ (directly measured, not X-ray density).", "Measured: formation enthalpy -1774 kJ/mol (monoclinic, 298 K)."], "notes_on_the_results": {"notes": ["A learned potential took the relaxation's first steps, and DFT finished it. Its relaxation looked for no distortion of lower symmetry, except any that an order of spins or orbitals brings. A separate calculation of its harmonic phonons, in the same method, gave an imaginary mode. That may mean that the crystal would distort at 0 K. These values are for the structure as given.", "Through its 6 O, each Li shares edges with 7 Li and 5 Hf, and corners with 4 Li (Li–O–Li 170 to 180°) and 2 Hf. Through its 6 O, Hf shares edges with 10 Li and 2 Hf, and corners with 4 Li and 2 Hf (Hf–O–Hf 180°).", "Another structure of this formula, one from the Materials Project in space group C2/m, lies 4 meV per atom above the crystal, which counts as a tie, and its volume is about 6% larger.", "No moments survive from a start with parallel spins.", "The band gap is indirect, from Γ to the zone-boundary point k = (0, 1, 0). The least direct gap lies at the zone-boundary point k = (0, 1, 0). Here k is in the reciprocal axes of the conventional cell."]}, "run_times": {"relaxation_and_ground_state": ["r²SCAN single point, 3 runs (12 atoms): from 5 s (60 k-points) to 12 s (84 k-points, spin-polarised) on 4 vCPUs, summing to 28 s.", "r²SCAN relaxation (12 atoms, 84 k-points, 5 steps): 10 s on 4 vCPUs (Intel Xeon 6975P-C).", "r²SCAN single point with band energies, 2 runs (12 atoms, 84 k-points): 5 s (bands at 10 k-points) and 9 s (bands at 151 k-points) on 4 vCPUs (AMD EPYC).", "r²SCAN+SOC single point with band energies (12 atoms, 60 k-points, bands at 10 k-points): 13 s on 4 vCPUs (Intel Xeon 6975P-C).", "Together these used 4.3 vCPU-minutes."]}}